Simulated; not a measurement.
{"formula": "TaZn", "space_group": "P4/mmm", "property": "plasma frequency and Fermi velocity", "method": {"name": "r²SCAN", "program": "The DFT code and BoltzTraP2 26.3.1", "known_error": "In our tests on 28 metals, its plasma frequencies missed the measured ones by 13% in the median and were mostly too high, most of all in the magnets Fe and FeSn, at 1.7 and 2.6 times the measured."}, "notes": ["BoltzTraP2 interpolated the bands from 400 irreducible k-points. The sums over the Fermi surface are at 300 K, without spin–orbit coupling. The plasma frequency is Drude's, unscreened. All electrons are taken to have one mean free path λ, which isn't calculated. Correlations that make electrons heavier are left out."], "structure": {"cell": {"a": 3.939, "c": 8.235}, "sites": [["Ta", "2e", 0, 0.5, 0.5], ["Ta", "2g", 0, 0, 0.2356], ["Zn", "2f", 0, 0.5, 0], ["Zn", "2h", 0.5, 0.5, 0.2464]], "relaxed_in": "r²SCAN", "starting_structure": "a calculated one from the Open Quantum Materials Database"}, "values": {"plasma_frequency_eV": 3.87, "rms_fermi_velocity_1e5_m_per_s": 3.85, "resistivity_times_mean_free_path_1e-16_ohm_m2": 14.0, "lowest_plasma_frequency_eV": 3.33, "highest_plasma_frequency_eV": 4.12, "resistivity_times_mean_free_path_along_best_axis_1e-16_ohm_m2": 12.9, "resistivity_times_mean_free_path_along_worst_axis_1e-16_ohm_m2": 17.0}, "ground_state": {"method": "r²SCAN", "program": "dft", "energy_above_hull_meV_per_atom": 100, "magnetic_order": "none"}, "notes_on_the_results": {"notes": ["The plasma frequency is 4.12 eV in the ab plane and 3.33 along c, with a root mean square of 3.87. On their own k-mesh, these sums have 0.62 states per eV and atom at the Fermi level.", "The resistivity times λ is 12.9 × 10⁻¹⁶ Ω m² in the ab plane and 17.0 along c, with a harmonic mean of 14.0."]}, "run_times": {"this_property": ["r²SCAN single point with band energies, 2 runs (8 atoms, 384 k-points): 11 s (bands at 72 k-points) and 11 s (bands at 164 k-points) on 4 vCPUs (AMD EPYC).", "r²SCAN single point with band energies, 3 runs (8 atoms, 384 k-points): from 8 s (bands at 400 k-points) to 10 s (bands at 320 k-points) on 16 vCPUs (AMD EPYC), summing to 28 s.", "BoltzTraP2, band interpolation and Boltzmann transport, 3 runs (8 atoms, 7 bands): from 3 s (72 irreducible k-points) to 5 s (400 irreducible k-points) on 4 vCPUs (AMD EPYC), summing to 12 s.", "Together these used 9.7 vCPU-minutes."]}}